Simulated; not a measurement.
{"formula": "V6CuAl5", "space_group": "Immm", "property": "magnetic ordering temperature, exchange couplings and magnons", "method": {"name": "r²SCAN linear response, with a classical Monte Carlo", "program": "The DFT code and UppASD 6.0.2"}, "notes": ["The spins are turned slightly, with all the electrons free to relax, and the energy is mapped on E = −Σ J e·e over pairs of unit vectors, so a positive J favours parallel spins.", "The Curie–Weiss temperature is much rougher than an ordering temperature, and can have the wrong sign where couplings compete.", "A coupling's neighbours are the number of such pairs that an atom of its first site has, on average.", "An element's sites are numbered as they come in the structure.", "The remaining notes are on the crystal's structure and ground state.", "r²SCAN can give a metal moments that are too large, or that the real one lacks, and can choose the wrong order.", "r²SCAN's large moments on V made several metals' volumes over 5% too large in our tests."], "caution": "Some of these results are doubtful; see the notes after them.", "values": {"neel_temperature_K": 1820, "mean_field_temperature_K": 2380, "curie_weiss_temperature_K": -1850, "model_keeps_the_order": true, "magnon_bandwidth_meV": 774, "fastest_magnon_speed_km_per_s": 210, "mean_spins_with_what_they_induce_μB": {"V1": 1.81, "V2": 1.81}, "chief_couplings": [{"pair": "V2–V2", "distance_Å": 2.65, "neighbours": 2, "spins": "opposed", "J_meV": -121.2}, {"pair": "V2–V2", "distance_Å": 3.53, "neighbours": 1, "spins": "parallel", "J_meV": -10.3}, {"pair": "V2–V2", "distance_Å": 3.95, "neighbours": 1, "spins": "opposed", "J_meV": -25.6}, {"pair": "V2–V2", "distance_Å": 4.03, "neighbours": 2, "spins": "parallel", "J_meV": -13.6}, {"pair": "V2–V2", "distance_Å": 4.85, "neighbours": 4, "spins": "parallel", "J_meV": 13.0}, {"pair": "V1–V2", "distance_Å": 2.68, "neighbours": 4, "spins": "opposed", "J_meV": -105.0}, {"pair": "V1–V2", "distance_Å": 3.49, "neighbours": 2, "spins": "parallel", "J_meV": -11.4}, {"pair": "V1–V2", "distance_Å": 4.71, "neighbours": 4, "spins": "parallel", "J_meV": 14.8}, {"pair": "V1–V2", "distance_Å": 5.32, "neighbours": 4, "spins": "parallel", "J_meV": 14.2}, {"pair": "V1–V1", "distance_Å": 3.79, "neighbours": 1, "spins": "opposed", "J_meV": -47.7}, {"pair": "V1–V1", "distance_Å": 4.33, "neighbours": 1, "spins": "opposed", "J_meV": 24.5}]}, "structure": {"cell": {"a": 4.026, "b": 8.125, "c": 10.488}, "sites": [["V", "4g", 0, 0.2667, 0], ["V", "8l", 0, 0.2433, 0.3319], ["Cu", "2b", 0, 0.5, 0.5], ["Al", "2c", 0.5, 0.5, 0], ["Al", "4i", 0, 0, 0.1475], ["Al", "4j", 0.5, 0, 0.3238]], "relaxed_in": "r²SCAN", "starting_structure": "a calculated one from the Alexandria database"}, "ground_state": {"method": "r²SCAN", "program": "dft", "energy_above_hull_meV_per_atom": 0, "magnetic_order": "antiferromagnetic"}, "notes_on_the_results": {"notes": ["The state that began with all its spins parallel has lost its moments, and lies 120 meV per spin above this order in r²SCAN, which is far less than parallel spins do in the model. So its spins don't follow the model, and none of these values can be relied on.", "In this calculation it is a metal.", "All of one atom's couplings add up to: V1 +598, V2 +622 meV. In such a sum each counts as positive where it favours this order. The model fades them out between 12 and 24 Å, and each sum is of the faded ones, though the chief couplings are given whole. In the model, parallel spins lie 546 meV per spin above this order, with the structure held.", "In the model this order is stable against every small turn, so no spiral, canting or other order lies lower.", "The magnons are from linear spin-wave theory without anisotropy. The higher magnons would be broadened by the electrons' spin flips.", "The response is on a k-mesh of 648 points, with a smearing of 0.1 eV.", "A metal's distant couplings converge slowly. In our test on 142 metals of up to 16 atoms, by the force theorem, a k-mesh 1.5 times as fine, with the couplings faded out by 36 Å, changed the mean-field temperature by a median 1%. It changed those stiffnesses and magnon speeds that we would give as values by a median 3%, and one in ten by over 14%, and it reversed the order's stability against small turns in 9 of the metals."]}, "run_times": {"this_property": ["r²SCAN single point (12 atoms, 96 k-points, spin-polarised, light settings): 13 s on 4 vCPUs (AMD EPYC).", "r²SCAN single point with exchange couplings (12 atoms, 648 k-points, spin-polarised): 7.1 min on 16 vCPUs (Intel Xeon).", "UppASD, classical Heisenberg Monte Carlo temperature scan with the model's ground state and spin waves (6 spins and 5,988 couplings per cell, supercells of some thousands of spins): 6.6 min on 4 vCPUs (AMD EPYC).", "Together these used 2.3 vCPU-hours."]}}